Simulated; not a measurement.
{"formula": "Li4Cr3V3O12", "space_group": "P-1", "property": "orbital make-up of the electronic states", "method": {"name": "r²SCAN+U (U = 1 eV on Cr and 1 eV on V), with Löwdin's projections of the states", "program": "our DFT code", "known_error": "In our tests on eleven compounds of Cr to Ni, VASP's U, which acts on other orbitals than our DFT code's, gave the d states 1 to 9 points more of the valence edge, in one made the lowest empty state another band's, and moved the d states' centre up by up to 0.4 eV and the anion's p down by up to 0.6 in the five where those were compared, while another choice of orbitals often changes a share by 10 to 60% of itself."}, "notes": ["Our DFT code projects the states on free atoms' orbitals, made orthogonal by Löwdin's method, and our own script averages over energy, so counts and shares are approximate.", "A shell's centre is the mean energy of the middle 80% of its filled states, over all its element's atoms, and its marks are the means around their 10% and 90% points. Its count includes its share of the bonds, so a formally empty shell has one too.", "What a shell has below the lowest energy that is counted, as in the 2s bands of N, O and F, is left out, so its count can be short.", "Energies are from the valence-band top, and states are counted down to −12 eV. A shell may have gaps between its marks, so its centre is a mean and needn't be a level. Weight in a distant band can pull a mark far out, and the centre too.", "The U lowers the filled states of the shell that it acts on and raises the empty ones, so these figures depend on its size.", "The shares of the highest filled and the lowest empty state are means over any states that are degenerate with them. Those within 0.3 eV can differ, since a flatter band nearby can outweigh that state.", "The rest of the states lies in shells that aren't named, such as most elements' outer s, or in no orbital, as between the atoms. Most metals' empty p shells aren't projected on, so their neighbours' counts and shares take in part of that weight.", "The remaining notes are on the crystal's structure and ground state.", "In our tests on oxides, the gap in r²SCAN with a U missed measured ones by 0.5 eV on average, and was about as often too wide as too narrow.", "r²SCAN+U can choose the wrong magnetic order, or give one to a crystal that really has none."], "caution": "The crystal's structure or ground state is in some doubt; see the notes after the results.", "structure": {"cell": {"a": 5.044, "b": 5.899, "c": 7.681, "alpha": 77.89, "beta": 76.82, "gamma": 73.98}, "sites": [["Li", "2i", 0.0043, 0.1721, 0.3299], ["Li", "2i", 0.5025, 0.3337, 0.1647], ["Cr", "1a", 0, 0, 0], ["Cr", "2i", 0.0026, 0.3298, 0.6701], ["V", "1h", 0.5, 0.5, 0.5], ["V", "2i", 0.4925, 0.1707, 0.8266], ["O", "2i", 0.2336, 0.3638, 0.4221], ["O", "2i", 0.2391, 0.0158, 0.7609], ["O", "2i", 0.2583, 0.8231, 0.3967], ["O", "2i", 0.2547, 0.6937, 0.0916], ["O", "2i", 0.2621, 0.4839, 0.7391], ["O", "2i", 0.2735, 0.1407, 0.0699]], "relaxed_in": "r²SCAN+U (U = 1 eV on Cr and 1 eV on V)", "starting_structure": "a calculated one from the Materials Project"}, "values": {"filled_shells": {"Cr 3d": {"electrons_per_atom": 4.1, "centre_eV": -2.75, "lower_mark_eV": -5.9, "upper_mark_eV": -0.7}, "V 3d": {"electrons_per_atom": 3.0, "centre_eV": -3.41, "lower_mark_eV": -6.1, "upper_mark_eV": -0.2}, "O 2p": {"electrons_per_atom": 5.0, "centre_eV": -4.1, "lower_mark_eV": -5.9, "upper_mark_eV": -2.0}}, "shares_within_0.3_eV_of_the_valence_band_top_percent": {"V 3d": 70, "O 2p": 25, "Cr 3d": 3, "the rest": 2}, "shares_within_0.3_eV_of_the_conduction_band_bottom_percent": {"V 3d": 79, "O 2p": 17, "Cr 3d": 2, "the rest": 2}, "shares_of_the_highest_filled_state_percent": {"V 3d": 62, "O 2p": 32, "Cr 3d": 4, "the rest": 2}, "shares_of_the_lowest_empty_state_percent": {"V 3d": 76, "O 2p": 13, "Cr 3d": 8, "the rest": 3}, "other_spins_edge_below_the_valence_band_top_eV": 0.48, "other_spins_edge_above_the_conduction_band_bottom_eV": 0.7, "top_and_bottom_have_opposite_spins": false}, "ground_state": {"method": "r²SCAN+U", "program": "our DFT code", "energy_above_hull_meV_per_atom": 61, "magnetic_order": "ferrimagnetic", "kind_of_order_is_decided_in_this_method": false}, "notes_on_the_results": {"notes": ["The remaining notes are on the crystal's structure and ground state.", "The magnetic order is undecided, since the lowest states are too close to rank with confidence.", "The electrons with a U may settle in several states, and this is the lowest that a search found in this cell."]}, "run_times": {"this_property": ["Our DFT code, r²SCAN+U single point with density of states (22 atoms, 144 k-points, 960-point k-mesh for the density of states, spin-polarised): 3.8 min on 16 vCPUs (Intel Xeon)."]}}